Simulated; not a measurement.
{"formula": "LiAlGe", "space_group": "F-43m", "property": "Raman spectrum", "method": {"name": "harmonic modes at Γ, from force constants, Born charges and Raman tensors by perturbation theory in r²SCAN, with Placzek's formula for a powder's areas at 532 nm and 300 K, off resonance", "program": "The DFT code, with our own scripts for the modes, their symmetries and their areas", "known_error": "In our tests on 40 insulators, half of 110 measured Raman lines were met within 1.4%, and nine in ten within 7%."}, "notes": ["Strongest means of largest area. Widths aren't calculated, and a narrow line may stand taller.", "Only a few kinds of bond are examined in naming a mode's motion, so it may also stretch others.", "Stability away from Γ wasn't calculated."], "caution": "Some of these results are doubtful; see the notes after them.", "structure": {"cell": {"a": 5.968}, "sites": [["Li", "4a", 0, 0, 0], ["Al", "4b", 0.5, 0.5, 0.5], ["Ge", "4c", 0.25, 0.25, 0.25]], "relaxed_in": "r²SCAN", "starting_structure": "a measured one from the Crystallography Open Database"}, "values": {"lines_allowed_by_symmetry": 2, "strongest_line_cm-1": null, "strongest_line_percent_of_area": null, "strongest_line_efficiency_1e-9_per_cm_per_sr": null, "total_efficiency_1e-9_per_cm_per_sr": null, "lines": [{"frequency_cm-1": 299, "symmetry": "T2", "area_percent_of_strongest": null, "kinetic_energy_and_motion": "Al 54%, Ge 32%; stretches Al–Ge"}, {"frequency_cm-1": 346, "symmetry": "T2", "area_percent_of_strongest": null, "kinetic_energy_and_motion": "Li 80%, Al 20%; stretches Li–Ge"}], "optical_modes_by_where_symmetry_allows_them": {"Raman and infrared": "2T2"}, "mean_electronic_permittivity": 13.49}, "ground_state": {"method": "r²SCAN", "program": "dft", "energy_above_hull_meV_per_atom": 0, "magnetic_order": "none"}, "notes_on_the_results": {"notes": ["In r²SCAN the crystal has almost no gap, so any laser would be in resonance. So the lines' areas are unsettled, and nothing that rests on them counts as a value.", "By the unsettled areas, the line of largest area, at 346 cm⁻¹ and of symmetry T2, has an efficiency of 1424 × 10⁻⁹ per cm and steradian, and 77% of the area of all the transverse lines. Together, they have 1840 × 10⁻⁹ per cm and steradian.", "With a least direct gap of only 1.95 eV in r²SCAN, the Raman strengths are rough, and in our test a gap of 1.2 eV gave ZnO the wrong strongest line. They grow fast as a gap narrows, so any error in the gap shows in them, and a laser of 2.33 eV that is near the real gap, or above it, gives other strengths, by resonance.", "Polar modes are given at their transverse frequencies, with only the Raman area that is scattered within about 15 cm⁻¹ of those. Their longitudinal and oblique waves scatter at other frequencies, up to 354 cm⁻¹, and are left out of the lines, the total and the shares.", "The remaining notes are on the crystal's structure and ground state.", "Learned potentials relaxed some other structures of this formula and put them higher, and DFT didn't calculate them, so one may still be lower.", "In r²SCAN, a gap as narrow as this crystal's is often half the real one, or less."]}, "run_times": {"this_property": ["r²SCAN DFPT Γ-point phonons, permittivity and Born charges with their ground state (3 atoms, 7×7×7 k-mesh, 10×10×10 k-mesh for the density and further k-points of its own for the field's response): 20 s on 4 vCPUs (AMD EPYC).", "r²SCAN DFPT Raman tensors and χ⁽²⁾ with their ground state (3 atoms, 6×6×6 k-mesh, 10×10×10 k-mesh for the density and further k-points of its own for the field's response): 15 s on 16 vCPUs (AMD EPYC).", "Together these used 5.3 vCPU-minutes."]}}